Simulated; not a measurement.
{"formula": "TiCr2Co9", "space_group": "R3m", "property": "plasma frequency and Fermi velocity", "method": {"name": "r²SCAN", "program": "The DFT code and BoltzTraP2 26.3.1", "known_error": "In our tests on 28 metals, its plasma frequencies missed the measured ones by 13% in the median and were mostly too high, most of all in the magnets Fe and FeSn, at 1.7 and 2.6 times the measured."}, "notes": ["BoltzTraP2 interpolated the bands from 198 irreducible k-points. The sums over the Fermi surface are at 300 K, without spin–orbit coupling. The plasma frequency is Drude's, unscreened. All electrons are taken to have one mean free path λ, which isn't calculated. Correlations that make electrons heavier are left out.", "These are the figures of the magnetic order that is given, and can change much with that order.", "The remaining notes are on the crystal's structure and ground state.", "r²SCAN puts the magnetic metals Cr, Fe and Co too low in energy beside many of their compounds, so one that has been made can seem unstable, most of all where that element is among its competing phases.", "r²SCAN can give a metal moments that are too large, or that the real one lacks, and can choose the wrong order."], "values": {"plasma_frequency_eV": 3.16, "rms_fermi_velocity_1e5_m_per_s": 2.34, "resistivity_times_mean_free_path_1e-16_ohm_m2": 14.0, "lowest_plasma_frequency_eV": 2.82, "highest_plasma_frequency_eV": 3.74, "resistivity_times_mean_free_path_along_best_axis_1e-16_ohm_m2": 9.91, "resistivity_times_mean_free_path_along_worst_axis_1e-16_ohm_m2": 17.6, "spin_polarisation_of_current_percent": -1}, "structure": {"cell": {"a": 5.027, "c": 18.391}, "sites": [["Ti", "3a", 0, 0, 0], ["Cr", "3a", 0, 0, 0.2222], ["Cr", "3a", 0, 0, 0.4392], ["Co", "9b", 0.1622, 0.8378, 0.5523], ["Co", "9b", 0.1612, 0.8388, 0.7774], ["Co", "9b", 0.1706, 0.8294, 0.332]], "relaxed_in": "r²SCAN", "starting_structure": "a calculated one, made by putting other elements into a structure from the Materials Project or the Crystallography Open Database and relaxing it with the learned potential PET-OMat"}, "ground_state": {"method": "r²SCAN", "program": "dft", "energy_above_hull_meV_per_atom": 123, "magnetic_order": "ferrimagnetic"}, "notes_on_the_results": {"notes": ["The plasma frequency is 2.82 eV in the ab plane and 3.74 along c, with a root mean square of 3.16.", "The resistivity times λ is 17.6 × 10⁻¹⁶ Ω m² in the ab plane and 9.91 along c, with a harmonic mean of 14.0.", "The mean plasma frequency is 2.22 eV for the majority spin and 2.24 eV for the minority spin, which add in squares. In these sums the two spins have 0.13 and 0.65 states per eV and atom, with root-mean-square velocities of 4.09 and 1.81 × 10⁵ m/s. With one relaxation time, the current's spin polarisation is 1%, in favour of the minority spin."]}, "run_times": {"this_property": ["r²SCAN single point with band energies, 3 runs (12 atoms, 700 k-points, spin-polarised): from 29 s (bands at 72 k-points) to 61 s (bands at 320 k-points) on 16 vCPUs (AMD EPYC), summing to 2.1 min.", "BoltzTraP2, band interpolation and Boltzmann transport, 2 runs (12 atoms, 18 bands): 9 s (72 irreducible k-points) and 10 s (198 irreducible k-points) on 4 vCPUs (AMD EPYC).", "Together these used 35 vCPU-minutes."]}}